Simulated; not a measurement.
{"material": "amorphous As₁₇Ge₁₄Se₆₉", "family": "selector and phase-change alloys", "design": {"base": "Se", "second": "As", "second_percent": 17, "third": "Ge", "third_percent": 14, "fourth": null, "fourth_percent": 0}, "nominal_atomic_percent": {"As": 17.0, "Ge": 14.0, "Se": 69.0}, "method": "One cell of this glass, which learned potentials quenched from the melt and DFT then relaxed. One cell's values scatter about the glass's. The melts were cooled under a load, which was chosen to bring six trial glasses near their measured densities. So fast a quench leaves more disorder than a real glass has, and the composition may really crystallise or unmix. VASP then calculated the cells in r²SCAN+rVV10 at one k-point, without spin. A cell counts as relaxed if no force is over 0.15 eV/Å. A learned potential proposes how the ions follow a strain or a field, and directions in which it slides are pinned. That can leave one cell's modulus a fifth too high. The moduli are Voigt's averages, an upper bound. Neighbours are counted within 0.4 Å of the sum of their covalent radii but not across four-membered rings, and their means are over the atoms. The mean bond length averages each kind of bond's median. The formation energy is from the elements' crystals and molecules, whose runs had their own cutoff and k-meshes, with no correction. The electrons' responses are plain r²SCAN's. The spectrum is of independent electrons on a finer mesh, with the empty bands raised by HSE06's shift. Tauc's line is fitted where α is 100,000 to 400,000 per cm. The index is at 1550 nm, from that spectrum alone. The index leaves out the defects' absorption, below the Tauc gap or under 0.25 eV in r²SCAN. A nearly gapless cell's index can be a fifth from the others'.", "check_against_measurements": {"summary": "Against measurements on chalcogenide films and glasses, this method's mean error, and its root-mean-square error in a change, were: density 3% low and 4% (32 cases, and 1 with no value); Young's modulus 14% low and 20% (32 cases); index 7% high and 11% (18 cases); dielectric constant κ 4% high and 24% (8 cases, and 2 with no value); Tauc gap 22% low and 29% (27 cases). Over amorphous materials of all sorts, they were 1% high and 2% for 50 bond lengths, and 1% high and 13% for 53 coordination numbers. Between like materials the Tauc gap did no better than predicting no change. There were too few cases to judge dielectric constant κ. No formation energy or thermal conductivity was compared.", "properties": {"density": {"bar": "met", "least_change_taken_as_resolved": "10%"}, "Young's modulus": {"bar": "missed, with an error in a change of 20%, against a bar of 13% and 44% for predicting no change", "least_change_taken_as_resolved": "22%"}, "refractive index": {"bar": "missed, with an error in a change of 11%, against a bar of 3.5% and 22% for predicting no change", "least_change_taken_as_resolved": "13%"}, "mean bond length": {"bar": "missed, with an error in a change of 2.7% among films, against a bar of 2% and 22% for predicting no change", "least_change_taken_as_resolved": "4%"}, "mean coordination number": {"bar": "missed, with an error in a change of 13% (15% among films), against a bar of 10% and 69% for predicting no change", "least_change_taken_as_resolved": "17%"}}, "failed": {"Tauc gap, between like materials": "an error in a change of 29%, against a bar of 9% and 24% for predicting no change"}}, "atoms_in_the_cell": {"As": 18, "Ge": 14, "Se": 71}, "density_g_per_cm3": 4.298, "youngs_modulus_gpa": 15.118, "mean_coordination": 2.447, "mean_bond_length_angstrom": 2.397, "formation_energy_ev_per_atom": -0.101, "bulk_modulus_gpa": 12.561, "shear_modulus_gpa": 5.817, "failures": [], "structure_from_the_learned_potential": {"cubic_cell_side_angstrom": 14.614, "positions_angstrom": {"As": [[8.027, 13.08, 4.798], [3.282, 12.992, 6.952], [4.118, 1.933, 10.382], [11.493, 13.461, 4.716], [2.89, 3.897, 3.037], [5.274, 6.483, 10.574], [0.384, 7.798, 4.428], [8.062, 5.138, 0.693], [7.036, 0.275, 9.867], [12.86, 12.082, 8.799], [3.329, 10.099, 12.731], [9.971, 0.861, 2.644], [0.638, 3.848, 6.533], [5.96, 8.215, 12.24], [0.252, 11.694, 13.982], [10.198, 11.12, 7.116], [14.409, 4.082, 1.613], [7.177, 1.705, 14.575]], "Ge": [[13.547, 14.104, 11.699], [3.119, 9.963, 6.167], [0.196, 8.577, 12.772], [6.016, 5.709, 3.478], [6.019, 10.658, 4.032], [9.601, 5.675, 7.472], [6.618, 8.663, 1.117], [0.443, 5.521, 12.8], [0.401, 0.201, 6.293], [7.299, 3.971, 6.499], [8.118, 8.767, 8.772], [7.158, 12.913, 13.77], [14.204, 0.365, 0.514], [2.205, 4.872, 9.662]], "Se": [[11.593, 5.516, 8.765], [5.253, 10.502, 1.77], [13.425, 4.332, 14.052], [6.447, 2.494, 10.621], [1.501, 1.113, 13.887], [5.602, 12.854, 4.81], [11.359, 3.11, 11.708], [2.538, 0.958, 5.464], [13.587, 1.869, 2.246], [4.545, 2.123, 2.847], [0.217, 5.238, 8.428], [7.49, 3.77, 13.388], [6.471, 11.757, 11.758], [3.889, 6.056, 2.521], [4.73, 14.519, 9.229], [11.775, 9.93, 8.529], [7.848, 4.658, 8.691], [13.622, 2.047, 6.729], [7.469, 7.575, 3.099], [4.164, 12.118, 11.702], [1.376, 10.112, 11.346], [10.479, 5.064, 10.799], [1.314, 13.805, 8.232], [10.304, 4.286, 0.733], [11.315, 5.508, 2.441], [13.934, 9.825, 3.599], [13.915, 13.147, 5.033], [5.039, 1.036, 13.695], [2.401, 11.857, 4.94], [12.546, 12.017, 11.193], [3.622, 10.947, 8.247], [7.141, 3.834, 2.556], [8.064, 11.089, 8.277], [6.474, 1.744, 6.368], [11.393, 13.562, 2.289], [5.191, 13.665, 0.319], [5.486, 5.303, 5.738], [8.088, 7.029, 11.984], [5.369, 7.181, 14.34], [11.005, 1.371, 10.165], [10.722, 1.099, 4.95], [8.492, 9.459, 14.45], [2.039, 3.667, 0.791], [7.815, 14.446, 2.831], [1.636, 7.152, 14.038], [11.852, 9.059, 2.806], [12.367, 7.363, 1.277], [12.376, 0.274, 13.607], [1.355, 8.429, 6.555], [5.043, 8.892, 5.264], [8.069, 0.664, 7.695], [13.09, 6.95, 5.605], [3.619, 3.376, 8.477], [10.916, 13.292, 7.956], [13.397, 4.682, 5.168], [13.275, 0.89, 9.788], [1.312, 14.123, 12.112], [2.323, 10.828, 0.193], [13.794, 6.952, 11.376], [8.521, 0.2, 13.255], [2.67, 0.719, 3.108], [8.384, 10.764, 4.118], [14.576, 12.824, 1.497], [5.825, 8.161, 8.901], [2.991, 7.071, 10.063], [9.143, 7.915, 6.794], [8.696, 11.672, 0.501], [9.398, 8.567, 10.794], [1.684, 3.801, 11.721], [9.387, 4.434, 5.445], [13.307, 9.758, 14.139]]}}, "structure_relaxed_by_dft": {"cubic_cell_side_angstrom": 14.55, "positions_angstrom": {"As": [[8.083, 12.958, 4.905], [3.267, 13.115, 7.017], [4.056, 2.008, 10.356], [11.75, 13.295, 4.598], [2.788, 3.915, 2.886], [5.381, 6.488, 10.532], [0.165, 8.171, 4.655], [7.942, 5.171, 0.748], [7.026, 0.302, 9.964], [13.335, 11.639, 8.616], [3.29, 9.911, 12.706], [9.936, 0.901, 2.766], [0.62, 4.063, 6.374], [6.178, 8.096, 12.272], [0.29, 11.641, 13.933], [10.506, 10.789, 7.03], [14.23, 4.09, 1.3], [7.022, 1.712, 0.007]], "Ge": [[13.55, 14.048, 11.541], [3.104, 10.066, 6.275], [0.003, 8.588, 12.689], [5.89, 5.687, 3.53], [5.966, 10.555, 4.157], [9.608, 5.542, 7.391], [6.522, 8.606, 1.219], [0.17, 5.491, 12.533], [0.461, 0.446, 6.262], [7.199, 3.921, 6.515], [8.315, 8.707, 8.819], [7.125, 12.823, 13.845], [14.128, 0.318, 0.447], [2.22, 4.964, 9.512]], "Se": [[11.595, 4.843, 8.536], [5.166, 10.428, 1.885], [13.244, 4.004, 13.662], [6.404, 2.54, 10.584], [1.453, 1.107, 13.715], [5.643, 12.762, 4.955], [9.997, 2.548, 11.185], [2.63, 1.138, 5.486], [13.462, 1.933, 2.076], [4.462, 2.146, 2.747], [0.319, 5.538, 8.226], [7.372, 3.794, 13.374], [6.448, 11.663, 11.832], [3.788, 6.122, 2.565], [4.7, 14.454, 9.403], [12.056, 9.563, 8.428], [7.819, 4.69, 8.67], [13.572, 2.268, 6.639], [7.395, 7.516, 3.188], [4.142, 12.024, 11.828], [1.314, 10.109, 11.342], [10.933, 4.754, 10.737], [1.243, 13.906, 8.22], [10.183, 4.352, 0.605], [11.311, 5.418, 2.35], [13.437, 10.082, 3.73], [14.178, 13.59, 4.56], [4.978, 0.957, 13.567], [2.575, 11.941, 4.945], [12.651, 11.938, 10.908], [3.626, 11.058, 8.35], [6.994, 3.825, 2.553], [8.519, 11.047, 8.413], [6.405, 1.68, 6.479], [11.324, 13.581, 2.171], [5.163, 13.632, 0.433], [5.309, 5.153, 5.75], [8.223, 6.768, 11.915], [5.31, 7.125, 14.317], [10.959, 1.2, 9.573], [10.765, 0.889, 5.064], [8.408, 9.36, 14.474], [1.998, 3.694, 0.615], [7.795, 14.358, 2.979], [1.342, 7.03, 13.915], [11.515, 9.057, 2.858], [12.227, 7.41, 1.321], [12.321, 14.376, 13.529], [1.106, 8.897, 6.755], [4.9, 8.803, 5.368], [8.032, 0.599, 7.751], [12.899, 7.138, 5.816], [3.604, 3.387, 8.386], [11.551, 12.96, 7.582], [13.287, 4.968, 5.073], [13.287, 1.214, 9.932], [1.364, 14.023, 11.968], [2.238, 10.512, 0.254], [13.473, 7.054, 11.222], [8.528, 0.181, 13.422], [2.611, 0.741, 3.134], [8.327, 10.602, 4.238], [0.105, 12.787, 1.517], [5.989, 8.236, 8.937], [3.096, 7.112, 10.06], [9.305, 7.844, 6.806], [8.678, 11.564, 0.614], [9.545, 8.386, 10.847], [1.478, 3.827, 11.452], [9.211, 4.391, 5.327], [13.129, 9.842, 14.092]]}}, "run_times": ["melt and quench on a learned NEP in LAMMPS, and an anneal on PET-MAD-S 1.6, 6 runs (97 to 103 atoms): 1,070 to 1,541 s each on 4 vCPUs (AMD EPYC).", "r²SCAN+rVV10 relaxation in VASP, 6 runs (97 to 103 atoms): 416 to 2,068 s each on 16 vCPUs (AMD EPYC, Intel Xeon).", "r²SCAN response to a field in VASP, 3 runs (97 to 103 atoms): 1,708 to 2,822 s each on 16 vCPUs (AMD EPYC).", "r²SCAN+rVV10 force constants in VASP, 3 runs (97 to 103 atoms): 502 to 873 s each on 16 vCPUs (AMD EPYC).", "r²SCAN+rVV10 elastic constants in VASP, 6 runs (97 to 103 atoms): 835 to 1,586 s each on 16 vCPUs (AMD EPYC, Intel Xeon).", "HSE06 levels in VASP, 4 runs (97 to 103 atoms): 179 to 1,225 s each on 16 vCPUs (AMD EPYC, Intel Xeon).", "r²SCAN optical spectrum in VASP, 4 runs (97 to 103 atoms): 595 to 835 s each on 16 vCPUs (AMD EPYC).", "r²SCAN response to a field in VASP, with no result: 288 s on 16 vCPUs (AMD EPYC)."]}